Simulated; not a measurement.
{"material": "ZrO2 with Sn on 6.25% of the cation sites and uncompensated vacancies on 1.56% of the O sites, stress-free", "series": ["ZrO2 with 2 Sn on cation sites and n uncompensated anion vacancies, in a cell of 32 formula units, stress-free: the number n changes", "Fluorite oxides with 2 Sn on cation sites and 1 uncompensated anion vacancy, in a cell of 32 formula units, stress-free: the host changes", "ZrO2 with 2 X on cation sites and 1 uncompensated anion vacancy, in a cell of 32 formula units, stress-free: the element X changes", "ZrO2 with n Sn on cation sites and 1 uncompensated anion vacancy, in a cell of 32 formula units, stress-free: the number n changes"], "method": "Plane-wave PAW DFT in our DFT code, with static nuclei, in a neutral periodic cell of 32 formula units, Zr30Sn2O63. Structures were searched with the learned potential PET-MAD, which also proposed the steps, and relaxed on r²SCAN+rVV10's forces at the k-point (¼, ¼, ¼). Values in r²SCAN, PBEsol and LDA are each relaxed again in that functional, on its own lattice, and HSE06's are single points on the r²SCAN+rVV10 structures. Energies, gaps and charges are taken on four k-points that include Γ, after a search for lower electronic states, which also tries spin in the main method, and in the others if the gap is narrow. A gap is between the last filled and the first empty level there, a defect's included. The smooth cutoff is centred at 570 eV, or 510 eV in HSE06. The cell's edges are free and its angles held. The polar phase's long axis is a, its polar and spacer layers alternate along b, and its polar axis is c. Space groups are those of the pure oxides. The starting state was tested for a plateau by relaxing its atoms further, towards 0.001 eV/Å, and then its cell if they moved, and any fall of over 0.5 meV per formula unit was kept. The reversed states and any minimum on a route weren't tested so. The cations are in one fixed quasi-random arrangement. Coordinations are Hoppe's effective ones, with their weighted bond lengths. The dopants' and vacancies' sites aren't searched again in the reversed state, so it can differ in energy. Uniform reversal is a climbing elastic band on which the rows of anions along c are held in step, as is the ions' net shift along a and b. The atoms are otherwise free. A barrier is its top over the starting state. That top wasn't tested for a second unstable direction, so a lower way may lie beside it. The polarisation is half the charge that a reversal moves along c, by Berry phases. Those phases, and the images' and the reversed state's energies, are at (¼, ¼, ¼). The steepest slope is the field along c at which the band's own path would run downhill throughout. Nothing is relaxed in a field, so it only estimates the intrinsic coercive field. Real films switch by nuclei and moving walls, at lower fields. The free path holds no atoms, and its barrier depends on the cell's size. It was searched with PET-MAD, on which its way between the saddles rests. The other methods have only the saddle that is highest in the main one.", "known_errors": ["The checks against measurements give mean differences, for r²SCAN+rVV10 unless another method is named. Our marks were set beforehand. A value's is in brackets, and changes between compositions or stresses have to be within 50% of their size, with 80% going the right way.", "The polarisation by the tetragonal route, against spontaneous ones inferred from Y-doped HfO2 films: 12% off on 3 values (mark 20%). This met our marks.", "That polarisation, against √3 times the remanent one of (111) HfO2 films with Ce, Y or Zr: 2.1 times as large on 5 values (mark 20%); the changes are 46% off; 2 of 2 go the right way. This missed our marks. A remanent value counts only the part of a film that is polar and switches.", "The steepest slope of a uniform reversal's energy against its polarisation, on the route where it's least, against the coercive fields along c of (111) HfO2 films with Ce, Y or Zr: 7.7 times as large on 5 values (mark 50%). This missed our marks. Films switch by nuclei and moving walls.", "Barriers have no measured values. Other dopants weren't checked, nor the effects of vacancies or strain.", "VASP's r²SCAN+rVV10 differs by 4% on 22 barriers (of 74 meV per formula unit on average).", "In undoped crystals, on 24 barriers (of 106 meV per formula unit on average), the differences from the RPA are 5% for r²SCAN+rVV10, 7% for r²SCAN, 5% for PBEsol, 9% for LDA and 12% for HSE06.", "The free path is searched twice, the second time harder, and the lower sound one is kept. ", "Our DFT code warns that the Berry phases' mesh is coarse, but 2×2×4 k-points changed 15 polarisations by 0.3% at most.", "Another quasi-random arrangement of the dopants changed 48 uniform barriers by 11% on average, and 37 meV per formula unit at most."], "starting_state": {"r²SCAN+rVV10": {"a_b_c_A": [5.284, 5.051, 5.093], "volume_per_cation_site_A3": 33.98, "by_element": {"Sn": {"coordination": 5.8, "bond_A": 2.197, "bader_charge_e": 2.03}, "Zr": {"coordination": 6.6, "bond_A": 2.143, "bader_charge_e": 2.69}, "O": {"coordination": 3.4, "bond_A": 2.143, "bader_charge_e": -1.34}}, "mean_anion_shifts_from_fluorite_A": {"tetragonal_along_a": 0.36, "polar_along_c": 0.276, "antipolar_along_c": 0.28}}, "gap_eV": {"r²SCAN+rVV10": 2.76, "HSE06": 3.43}}, "uniform_reversal": {"by the tetragonal structure": {"motion": "The threefold oxygens go back through their fluorite sites, and the same layers end polar.", "barrier_meV_per_formula_unit": {"r²SCAN+rVV10": 39.3, "r²SCAN": 37.6, "PBEsol": 38.4, "LDA": 37.3, "HSE06": 37.0}, "polarisation_uC_per_cm2": {"r²SCAN+rVV10": 47.7, "r²SCAN": 44.8, "PBEsol": 48.4, "LDA": 50.7}, "steepest_slope_as_a_field_there_and_back_MV_per_cm": {"r²SCAN+rVV10": [7.2, 4.7], "r²SCAN": [6.8, 4.5], "PBEsol": [7.4, 4.8], "LDA": [8.1, 6.0]}, "reversed_state's_energy_meV_per_formula_unit": {"r²SCAN+rVV10": 28.0, "r²SCAN": 26.7, "PBEsol": 26.5, "LDA": 27.4}, "r²SCAN+rVV10": {"tetragonal_minimum": "yes", "anions'_mean_travel_against_the_cations_A": 0.514, "effective_charge_of_an_anion_over_that_travel_e": -2.0, "images": {"charge_switched_uC_per_cm2": [0.0, 6.4, 12.7, 19.4, 26.4, 35.3, 45.6, 57.4, 67.3, 76.7, 82.6, 88.9, 95.4], "energy_meV_per_formula_unit": [0.0, 4.3, 13.5, 21.9, 24.6, 21.1, 16.9, 22.4, 33.3, 39.5, 37.4, 31.4, 28.0], "largest_force_left_eV_per_A": 0.08}}, "top": {"r²SCAN+rVV10": {"a_b_c_A": [5.263, 5.087, 5.093], "volume_per_cation_site_A3": 34.09, "by_element": {"Sn": {"coordination": 5.2, "bond_A": 2.144, "bader_charge_e": 2.02}, "Zr": {"coordination": 6.3, "bond_A": 2.134, "bader_charge_e": 2.69}, "O": {"coordination": 3.2, "bond_A": 2.135, "bader_charge_e": -1.34}}, "mean_anion_shifts_from_fluorite_A": {"tetragonal_along_a": 0.325, "polar_along_c": -0.132, "antipolar_along_c": -0.113}}, "gap_eV": {"r²SCAN+rVV10": 2.96, "HSE06": 3.69}}}, "with the layers changing roles": {"motion": "The spacer layers turn polar as the polar ones turn into spacers. Halfway is the Pbcn structure, or the tetragonal one where the antipolar shift vanishes.", "barrier_meV_per_formula_unit": {"r²SCAN+rVV10": 45.1, "r²SCAN": 42.2, "PBEsol": 44.0, "LDA": 43.6, "HSE06": 42.3}, "polarisation_uC_per_cm2": {"r²SCAN+rVV10": 49.9, "r²SCAN": 47.0, "PBEsol": 50.6, "LDA": 53.1}, "steepest_slope_as_a_field_there_and_back_MV_per_cm": {"r²SCAN+rVV10": [8.5, 6.8], "r²SCAN": [8.2, 6.3], "PBEsol": [8.9, 6.5], "LDA": [8.8, 6.5]}, "reversed_state's_energy_meV_per_formula_unit": {"r²SCAN+rVV10": 20.5, "r²SCAN": 19.9, "PBEsol": 20.4, "LDA": 21.6}, "antipolar_shift_near_halfway_A": {"r²SCAN+rVV10": 0.02, "r²SCAN": 0.04, "PBEsol": 0.03, "LDA": 0.02}, "r²SCAN+rVV10": {"anions'_mean_travel_against_the_cations_A": 0.545, "effective_charge_of_an_anion_over_that_travel_e": -1.97, "images": {"charge_switched_uC_per_cm2": [0.0, 4.4, 9.7, 15.3, 21.9, 31.9, 43.5, 58.8, 65.5, 69.5, 73.2, 81.0, 87.7, 94.0, 99.7], "energy_meV_per_formula_unit": [0.0, 2.5, 10.0, 20.0, 29.1, 32.3, 28.7, 34.1, 41.0, 44.0, 45.1, 41.2, 32.4, 24.1, 20.5], "largest_force_left_eV_per_A": 0.05}}, "top": {"r²SCAN+rVV10": {"a_b_c_A": [5.265, 5.091, 5.096], "volume_per_cation_site_A3": 34.14, "by_element": {"Sn": {"coordination": 5.5, "bond_A": 2.172, "bader_charge_e": 2.04}, "Zr": {"coordination": 6.2, "bond_A": 2.131, "bader_charge_e": 2.69}, "O": {"coordination": 3.1, "bond_A": 2.132, "bader_charge_e": -1.34}}, "mean_anion_shifts_from_fluorite_A": {"tetragonal_along_a": 0.322, "polar_along_c": -0.118, "antipolar_along_c": 0.118}}, "gap_eV": {"r²SCAN+rVV10": 2.89, "HSE06": 3.58}}}, "across the cation planes": {"motion": "The threefold oxygens go on through a plane of cations, by the Pbcm structure. That moves charge the opposite way to the other two routes.", "barrier_meV_per_formula_unit": {"r²SCAN+rVV10": 121.3, "r²SCAN": 134.6, "PBEsol": 126.0, "LDA": 121.6, "HSE06": 154.8}, "polarisation_uC_per_cm2": {"r²SCAN+rVV10": 67.2, "r²SCAN": 69.1, "PBEsol": 66.8, "LDA": 66.3}, "steepest_slope_as_a_field_there_and_back_MV_per_cm": {"r²SCAN+rVV10": [12.5, 12.4], "r²SCAN": [13.8, 13.1], "PBEsol": [13.6, 13.0], "LDA": [13.1, 13.0]}, "reversed_state's_energy_meV_per_formula_unit": {"r²SCAN+rVV10": 0.1, "r²SCAN": 0.2, "PBEsol": 0.2, "LDA": 0.3}, "r²SCAN+rVV10": {"anions'_mean_travel_against_the_cations_A": 0.701, "effective_charge_of_an_anion_over_that_travel_e": -2.06, "images": {"charge_switched_uC_per_cm2": [0.0, 8.3, 19.3, 33.1, 49.3, 67.0, 84.9, 101.2, 115.0, 126.0, 134.3], "energy_meV_per_formula_unit": [0.0, 7.3, 30.3, 66.1, 104.0, 121.4, 103.9, 66.1, 30.4, 7.4, 0.1], "largest_force_left_eV_per_A": 0.08}}, "top": {"r²SCAN+rVV10": {"a_b_c_A": [5.299, 4.994, 5.002], "volume_per_cation_site_A3": 33.09, "by_element": {"Sn": {"coordination": 5.4, "bond_A": 2.17, "bader_charge_e": 2.02}, "Zr": {"coordination": 6.1, "bond_A": 2.126, "bader_charge_e": 2.67}, "O": {"coordination": 3.1, "bond_A": 2.114, "bader_charge_e": -1.34}}, "mean_anion_shifts_from_fluorite_A": {"tetragonal_along_a": 0.364, "polar_along_c": 0.614, "antipolar_along_c": 0.614}}, "gap_eV": {"r²SCAN+rVV10": 2.97, "HSE06": 3.65}}}}, "easiest_uniform_route": {"r²SCAN+rVV10": "by the tetragonal structure", "r²SCAN": "by the tetragonal structure", "PBEsol": "by the tetragonal structure", "LDA": "by the tetragonal structure", "HSE06": "by the tetragonal structure"}, "lowest_free_path_found": {"search": "PET-MAD relaxed 14 paths, towards 3 reversed states. The one that was kept, by its r²SCAN+rVV10 top, began as the route by the tetragonal structure, taken as a moving front. It has 3 high summits in PET-MAD, of which r²SCAN+rVV10 refined 1.", "barrier_meV_per_formula_unit": {"r²SCAN+rVV10": 33.7, "r²SCAN": 32.5, "PBEsol": 33.2, "LDA": 30.7, "HSE06": 31.8}, "r²SCAN+rVV10": {"barrier_eV_per_cell": 1.08, "barrier_over_the_lowest_uniform_one": 0.86, "rows_of_oxygen_at_the_top": {"under a fifth of the way": 0, "on their way": 5, "over four fifths of the way": 3}}, "top": {"r²SCAN+rVV10": {"a_b_c_A": [5.256, 5.086, 5.096], "volume_per_cation_site_A3": 34.05, "by_element": {"Sn": {"coordination": 5.0, "bond_A": 2.139, "bader_charge_e": 2.02}, "Zr": {"coordination": 6.3, "bond_A": 2.135, "bader_charge_e": 2.69}, "O": {"coordination": 3.2, "bond_A": 2.137, "bader_charge_e": -1.34}}, "mean_anion_shifts_from_fluorite_A": {"tetragonal_along_a": 0.322, "polar_along_c": -0.12, "antipolar_along_c": -0.108}}, "gap_eV": {"r²SCAN+rVV10": 3.06, "HSE06": 3.79}}}, "changes": {"from": "ZrO2 with Sn on 6.25% of the cation sites, stress-free", "the barrier to uniform reversal by the tetragonal structure, in meV per formula unit": {"r²SCAN+rVV10": -0.4, "r²SCAN": -0.8, "PBEsol": 0.5, "LDA": 1.4, "HSE06": -0.7, "methods_agree_on_the_sign": "too close to tell"}, "the barrier to uniform reversal with the layers changing roles, in meV per formula unit": "Not compared, as the two cases' bands pass by different structures halfway.", "the barrier to uniform reversal across the cation planes, in meV per formula unit": {"r²SCAN+rVV10": -8.2, "r²SCAN": -9.0, "PBEsol": -8.8, "LDA": -8.5, "HSE06": -9.5, "methods_agree_on_the_sign": "yes"}, "the barrier on the lowest free path found, in meV per formula unit": {"r²SCAN+rVV10": -0.7, "r²SCAN": 0.1, "PBEsol": -1.1, "LDA": -2.3, "HSE06": 0.5, "methods_agree_on_the_sign": "too close to tell", "note": "In the other case the free path's top may not be its true saddle. The two paths lead to different reversed states, by different routes, which the methods can rank differently."}, "the polarisation that reverses by the tetragonal structure, in μC/cm²": {"r²SCAN+rVV10": -4.1, "r²SCAN": -4.0, "PBEsol": -4.1, "LDA": -4.2, "methods_agree_on_the_sign": "yes"}, "the polarisation that reverses across the cation planes, in μC/cm²": {"r²SCAN+rVV10": -1.3, "r²SCAN": -1.7, "PBEsol": -1.4, "LDA": -1.3, "methods_agree_on_the_sign": "yes"}}, "r²SCAN+rVV10_structure_at_the_top_by_the_tetragonal_structure": {"cell_A": [[10.526, 0.0, 0.0], [0.0, 10.175, 0.0], [0.0, 0.0, 10.186]], "fractional_positions": {"Sn": "0.9885 0.0057 0.0326; 0.2748 0.4779 0.2493", "Zr": "0.9962 0.0065 0.5292; 0.0076 0.2499 0.2792; 0.0058 0.2503 0.7773; 0.9881 0.5087 0.0322; 0.9925 0.5064 0.5258; 0.0069 0.7492 0.2795; 0.0120 0.7487 0.7798; 0.2569 0.0051 0.2775; 0.2556 0.9989 0.7709; 0.2352 0.2404 0.0224; 0.2439 0.2539 0.5237; 0.2551 0.5054 0.7796; 0.2420 0.7446 0.0309; 0.2430 0.7383 0.5183; 0.4872 0.0091 0.0269; 0.4871 0.0034 0.5290; 0.5129 0.2406 0.2837; 0.5009 0.2506 0.7787; 0.5025 0.5129 0.0178; 0.4907 0.5017 0.5261; 0.5101 0.7449 0.2749; 0.5070 0.7504 0.7717; 0.7593 0.0066 0.2811; 0.7593 0.0083 0.7766; 0.7360 0.2496 0.0270; 0.7411 0.2460 0.5319; 0.7556 0.5065 0.2800; 0.7617 0.5095 0.7782; 0.7423 0.7536 0.0277; 0.7433 0.7483 0.5294", "O": "0.1434 0.1176 0.1543; 0.1062 0.1229 0.4025; 0.1459 0.1215 0.6523; 0.0993 0.1151 0.9079; 0.0796 0.3548 0.1179; 0.1598 0.3697 0.3780; 0.0850 0.3611 0.6252; 0.1636 0.3535 0.8714; 0.1445 0.6165 0.1581; 0.0937 0.6348 0.4142; 0.1471 0.6183 0.6539; 0.1062 0.6137 0.9042; 0.0850 0.8594 0.1219; 0.1650 0.8644 0.3761; 0.0881 0.8636 0.6295; 0.1730 0.8505 0.8714; 0.3908 0.1515 0.1468; 0.3558 0.1268 0.4023; 0.3947 0.1346 0.6514; 0.3471 0.1303 0.8985; 0.4133 0.3698 0.3948; 0.3379 0.3899 0.6370; 0.4036 0.3840 0.8975; 0.4030 0.6480 0.1332; 0.3489 0.6194 0.3880; 0.3956 0.6363 0.6424; 0.3576 0.6349 0.8936; 0.3314 0.9028 0.1194; 0.4155 0.8858 0.3748; 0.3354 0.8898 0.6218; 0.4213 0.8974 0.8699; 0.6433 0.1197 0.1528; 0.6086 0.1091 0.4032; 0.6426 0.1168 0.6528; 0.5991 0.1259 0.9029; 0.5702 0.3653 0.1335; 0.6656 0.3561 0.3783; 0.5846 0.3590 0.6307; 0.6564 0.3738 0.8847; 0.6479 0.6196 0.1470; 0.6017 0.6112 0.3969; 0.6462 0.6159 0.6480; 0.6085 0.6253 0.8960; 0.5830 0.8634 0.1234; 0.6698 0.8529 0.3706; 0.5860 0.8585 0.6214; 0.6685 0.8639 0.8738; 0.8938 0.1385 0.1456; 0.8557 0.1426 0.3962; 0.8952 0.1366 0.6462; 0.8480 0.1469 0.8933; 0.8271 0.3963 0.1245; 0.9141 0.3990 0.3725; 0.8344 0.3922 0.6284; 0.9153 0.3995 0.8750; 0.8933 0.6384 0.1527; 0.8506 0.6377 0.4004; 0.8969 0.6363 0.6519; 0.8569 0.6418 0.9014; 0.8359 0.8958 0.1290; 0.9164 0.8982 0.3785; 0.8370 0.8929 0.6298; 0.9206 0.8997 0.8796"}}, "run_times": ["tighter r²SCAN+rVV10 relaxations of the phases in our DFT code, 4 runs (95 atoms): 56 to 166 s each on 8 vCPUs (AMD EPYC, Intel Xeon).", "one route's r²SCAN+rVV10 relaxations and elastic bands in our DFT code, with starts and steps from PET-MAD, 3 runs (95 atoms): 1,735 to 3,655 s each on 8 vCPUs (Intel Xeon).", "a search for paths with PET-MAD, and its r²SCAN+rVV10 saddles in our DFT code, 2 runs (95 atoms): 731 to 1,072 s each on 16 vCPUs (AMD EPYC).", "r²SCAN+rVV10 single points in our DFT code, with a search for lower electronic states and Bader charges (95 atoms): 887 s on 8 vCPUs (AMD EPYC).", "the phases, bands and saddle relaxed again in r²SCAN, in our DFT code, with steps from PET-MAD (95 atoms): 1,502 s on 8 vCPUs (AMD EPYC).", "tighter r²SCAN relaxations of the phases in our DFT code (95 atoms): 140 s on 8 vCPUs (AMD EPYC).", "r²SCAN single points in our DFT code, with a search for lower electronic states (95 atoms): 417 s on 8 vCPUs (AMD EPYC).", "the phases, bands and saddle relaxed again in PBEsol, in our DFT code, with steps from PET-MAD (95 atoms): 1,027 s on 8 vCPUs (AMD EPYC).", "tighter PBEsol relaxations of the phases in our DFT code (95 atoms): 124 s on 8 vCPUs (AMD EPYC).", "PBEsol single points in our DFT code, with a search for lower electronic states (95 atoms): 116 s on 8 vCPUs (AMD EPYC).", "the phases, bands and saddle relaxed again in LDA, in our DFT code, with steps from PET-MAD (95 atoms): 1,186 s on 8 vCPUs (AMD EPYC).", "tighter LDA relaxations of the phases in our DFT code (95 atoms): 111 s on 8 vCPUs (AMD EPYC).", "LDA single points in our DFT code, with a search for lower electronic states (95 atoms): 104 s on 8 vCPUs (AMD EPYC).", "HSE06 single points in our DFT code, with a search for lower electronic states (95 atoms): 58 s on one H100.", "r²SCAN+rVV10 single points in our DFT code, with a search for lower electronic states and Berry phases (95 atoms): 2,902 s on 16 vCPUs (Intel Xeon).", "r²SCAN single points in our DFT code, with a search for lower electronic states and Berry phases (95 atoms): 1,250 s on 8 vCPUs (AMD EPYC).", "PBEsol single points in our DFT code, with a search for lower electronic states and Berry phases (95 atoms): 345 s on 8 vCPUs (AMD EPYC).", "LDA single points in our DFT code, with a search for lower electronic states and Berry phases (95 atoms): 294 s on 8 vCPUs (AMD EPYC)."]}